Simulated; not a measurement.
{"formula": "RbK2ZnCl5", "space_group": "I4/mcm", "property": "effective masses", "method": {"name": "r²SCAN+rVV10 without spin–orbit coupling or phonons, as the bare bands' conductivity masses, averaged over each edge's carriers at 300 K", "program": "The DFT code and BoltzTraP2 26.3.1", "known_error": "We have no test on bands as narrow as its holes', whose masses depend strongly on the functional, and whose real carriers often hop as small polarons, while in our tests the electrons' masses of 12 semiconductors were 8% off HSE06's."}, "notes": ["A carrier's mass is the harmonic mean over directions.", "The distance to the next band is the least at one k-point, among the states within 0.1 eV of the edge.", "A density-of-states mass gives the effective density of states at 300 K, and can lie under the conductivity mass where a band isn't parabolic.", "Coordinates of k are in the reciprocal axes of the conventional cell.", "The remaining notes are on the crystal's structure and ground state.", "The gap of a halide in r²SCAN+rVV10 is typically 25 to 35% too narrow, by our tests."], "values": {"electron_mass_mₑ": 0.48, "electron_masses_by_direction_mₑ": {"in the ab plane": 0.5, "along c": 0.46}, "electron_density_of_states_mass_mₑ": 0.47, "effective_density_of_conduction_states_at_300_K_per_cm3": 8.2e+18, "conduction_bottom_at": "Γ", "distance_to_the_next_conduction_band_eV": 1.34, "hole_mass_mₑ": 4.7, "hole_masses_by_direction_mₑ": {"in the ab plane": 6.0, "along c": 3.2}, "hole_density_of_states_mass_mₑ": 3.7, "effective_density_of_valence_states_at_300_K_per_cm3": 1.8e+20, "valence_top_at": "zone-boundary point k = (0, 0, 1)", "distance_to_the_next_valence_band_eV": 0.03}, "structure": {"cell": {"a": 8.402, "c": 13.883}, "sites": [["Rb", "4a", 0, 0, 0.25], ["K", "8h", 0.16, 0.66, 0], ["Zn", "4b", 0, 0.5, 0.25], ["Cl", "4c", 0, 0, 0], ["Cl", "16l", 0.1481, 0.6481, 0.3513]], "relaxed_in": "r²SCAN+rVV10", "starting_structure": "a calculated one from the Alexandria database"}, "ground_state": {"method": "r²SCAN+rVV10", "program": "dft", "energy_above_hull_meV_per_atom": 0, "magnetic_order": "none"}, "run_times": {"this_property": ["r²SCAN+rVV10 single point with band energies, 5 runs (18 atoms, 3×3×3 k-mesh): from 7 s (bands at 18 k-points) to 51 s (bands at 320 k-points) on 16 vCPUs, summing to 2.3 min.", "BoltzTraP2, band interpolation and Boltzmann transport (18 atoms, 7 bands, 159 irreducible k-points): 4 s on 4 vCPUs (Intel Xeon).", "Together these used 37 vCPU-minutes."]}}